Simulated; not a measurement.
{"formula": "CsKTl2F4", "space_group": "P2/m", "property": "spin–orbit splittings at the band edges", "method": {"name": "r²SCAN with spin–orbit coupling", "program": "dft", "known_error": "In our tests on 11 semiconductors with no atom heavier than tellurium, r²SCAN's split-off energies were typically 5% under the measured ones (in Carrier and Wei, arXiv:cond-mat/0403409), while its gaps are usually too narrow, and its spin splittings have had only one test against measurement (Sakano et al., arXiv:1205.3005)."}, "notes": ["The bands, and so the gap, were made self-consistent with spin–orbit coupling, with no atom moved.", "The crystal has an inversion, which with time reversal keeps every level twofold, so no band's spins are split.", "Coordinates of k are in the reciprocal axes of the conventional cell.", "The remaining notes are on the crystal's structure and ground state.", "Without spin–orbit coupling, the gap in r²SCAN of a halide of Tl or Pb is typically about 10% too narrow.", "With spin–orbit coupling a gap in r²SCAN is usually too narrow, so it needn't be nearer the real one than the gap without."], "values": {"r²SCAN_gap_without_the_coupling_eV": 3.35, "r²SCAN_gap_with_the_coupling_eV": 3.13, "valence_top_at": "zone-boundary point k = (0, 0.5, 0.5)", "conduction_bottom_at": "zone-boundary point k = (0.5, 0.5, 0)", "valence_spin_splitting_meV": 0, "valence_spin_splitting_coefficient_α_eV_Å": 0, "conduction_spin_splitting_meV": 0, "conduction_spin_splitting_coefficient_α_eV_Å": 0}, "structure": {"cell": {"a": 6.884, "b": 3.971, "c": 6.93, "beta": 109.28}, "sites": [["Cs", "1a", 0, 0, 0], ["K", "1e", 0.5, 0.5, 0], ["Tl", "1f", 0, 0.5, 0.5], ["Tl", "1g", 0.5, 0, 0.5], ["F", "2m", 0.2648, 0, 0.7533], ["F", "2n", 0.2689, 0.5, 0.2565]], "relaxed_in": "r²SCAN", "starting_structure": "a calculated one from the Alexandria database"}, "ground_state": {"method": "r²SCAN", "program": "dft", "energy_above_hull_meV_per_atom": 55, "magnetic_order": "none"}, "notes_on_the_results": {"notes": ["Without the coupling, neither edge is a threefold level that lies clear of the other bands, so no split-off energy is given."]}, "run_times": {"this_property": ["r²SCAN+SOC single point with band energies (8 atoms, 54 k-points, with a search for the band edges over many further k-points): 10 s on 16 vCPUs (Intel Xeon)."]}}